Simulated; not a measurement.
{"material": "amorphous Ge₆₃Ta₃₂Ti₅ oxide", "family": "optical oxide films and glasses", "design": {"base": "Ge", "second": "Ti", "second_percent": 5, "third": "Ta", "third_percent": 32, "fourth": null, "fourth_percent": 0}, "nominal_atomic_percent": {"Ge": 19.94, "O": 68.35, "Ta": 10.13, "Ti": 1.58}, "method": "One cell of this glass, which learned potentials quenched from the melt and DFT then relaxed. One cell's values scatter about the glass's. Springs kept the hot anions from pairing. So fast a quench leaves more disorder than a real glass has, and the composition may really crystallise or unmix. VASP then calculated the cells in r²SCAN+rVV10 at one k-point, without spin. A cell counts as relaxed if no force is over 0.15 eV/Å. A learned potential proposes how the ions follow a strain or a field, and directions in which it slides are pinned. That can leave one cell's modulus a fifth too high. The moduli are Voigt's averages, an upper bound. Neighbours are counted within 1.32 times the cation's usual distance to its three nearest anions, and their means are over the cations. The mean bond length averages each kind of bond's median. The formation energy is from the elements' crystals and molecules, whose runs had their own cutoff and k-meshes, with no correction. The electrons' responses are plain r²SCAN's. The spectrum is of independent electrons on a finer mesh, with the empty bands raised by HSE06's shift. Tauc's line is fitted where α is 30,000 to 200,000 per cm, and no gap is given where it ends well below the cells' lowest transitions. The index is at 633 nm, from ε∞ in a finite field, with that spectrum's dispersion.", "check_against_measurements": {"summary": "Against measurements on dense films and bulk glasses of oxides and oxynitrides, this method's mean error, and its root-mean-square error in a change, were: density 1% low and 5% (45 cases); Young's modulus 18% low and 21% (29 cases); index 1% high and 3% (34 cases); dielectric constant κ 3% low and 37% (76 cases); Tauc gap 13% low and 23% (31 cases, and 1 with no value). Over amorphous materials of all sorts, they were 1% high and 2% for 50 bond lengths, and 1% high and 13% for 53 coordination numbers. No formation energy or thermal conductivity was compared.", "properties": {"density": {"bar": "met", "least_change_taken_as_resolved": "12%"}, "Young's modulus": {"bar": "missed, with an error in a change of 21% (23% among films), against a bar of 11% and 64% for predicting no change", "least_change_taken_as_resolved": "26%"}, "refractive index": {"bar": "missed, with an error in a change of 4.1% among films, against a bar of 3.5% and 19% for predicting no change", "least_change_taken_as_resolved": "7%"}, "dielectric constant κ": {"bar": "missed, with an error in a change of 37% (45% among films), against a bar of 15% and 90% for predicting no change", "least_change_taken_as_resolved": "57%"}, "Tauc gap": {"bar": "missed, with an error in a change of 23%, against a bar of 9% and 39% for predicting no change", "least_change_taken_as_resolved": "26%"}, "mean bond length": {"bar": "missed, with an error in a change of 2.7% among films, against a bar of 2% and 22% for predicting no change", "least_change_taken_as_resolved": "4%"}, "mean coordination number": {"bar": "missed, with an error in a change of 13% (15% among films), against a bar of 10% and 69% for predicting no change", "least_change_taken_as_resolved": "17%"}}}, "atoms_in_the_cell": {"Ge": 20, "O": 69, "Ta": 10, "Ti": 2}, "density_g_per_cm3": 5.228, "youngs_modulus_gpa": 79.052, "mean_coordination": 4.781, "mean_bond_length_angstrom": 1.834, "formation_energy_ev_per_atom": -2.252, "static_dielectric_constant": 9.316, "refractive_index": 1.858, "tauc_gap_ev": 4.864, "bulk_modulus_gpa": 57.508, "shear_modulus_gpa": 31.101, "electronic_dielectric_constant": 3.348, "hse06_gap_between_levels_at_gamma_ev": 4.442, "failures": [], "structure_from_the_learned_potential": {"cubic_cell_side_angstrom": 11.212, "positions_angstrom": {"Ge": [[5.628, 11.076, 4.577], [6.269, 8.076, 4.498], [5.054, 6.367, 7.171], [2.294, 10.121, 7.799], [5.77, 7.086, 1.432], [7.85, 9.91, 9.215], [7.036, 0.704, 1.997], [6.243, 3.92, 0.428], [9.994, 2.196, 2.132], [2.531, 5.876, 3.285], [10.911, 4.794, 3.904], [3.019, 1.411, 4.693], [3.918, 3.336, 2.199], [10.767, 6.917, 10.514], [2.801, 10.926, 10.806], [3.39, 2.869, 10.242], [0.273, 1.567, 10.537], [2.59, 8.004, 0.634], [10.576, 7.759, 7.701], [8.073, 9.203, 0.899]], "O": [[1.767, 0.533, 7.523], [8.474, 10.845, 7.889], [1.584, 4.48, 7.686], [8.408, 1.612, 2.522], [1.84, 7.042, 2.131], [0.483, 9.405, 2.367], [5.407, 4.683, 7.118], [10.464, 2.442, 0.451], [7.949, 3.701, 0.313], [0.504, 5.82, 9.458], [10.692, 6.522, 3.601], [7.403, 10.183, 2.133], [3.087, 9.698, 0.798], [10.509, 4.538, 5.568], [5.546, 6.984, 5.648], [6.526, 7.141, 2.993], [6.804, 8.067, 0.285], [8.177, 2.865, 6.879], [3.937, 4.995, 2.817], [11.096, 1.016, 2.786], [3.038, 10.002, 9.34], [9.976, 3.767, 2.89], [7.244, 5.014, 9.173], [7.779, 8.215, 8.866], [2.995, 3.26, 0.731], [4.124, 7.46, 1.464], [3.508, 2.652, 8.439], [6.246, 10.586, 9.483], [4.281, 0.508, 5.458], [9.755, 0.686, 6.234], [5.653, 3.274, 1.92], [3.339, 4.706, 9.846], [1.509, 2.566, 9.759], [7.923, 1.8, 9.308], [9.813, 8.898, 6.684], [7.735, 8.646, 5.181], [3.93, 1.059, 10.545], [2.804, 7.289, 10.231], [0.738, 8.105, 0.252], [0.919, 8.97, 4.882], [9.642, 6.185, 7.693], [0.622, 6.703, 6.794], [3.22, 9.314, 6.519], [8.681, 10.107, 10.762], [3.293, 6.641, 7.394], [5.197, 9.408, 4.178], [1.398, 4.567, 3.557], [3.213, 2.063, 3.11], [9.847, 3.761, 8.809], [2.794, 6.801, 4.721], [5.716, 1.648, 7.873], [10.51, 0.958, 9.241], [8.977, 6.261, 10.426], [6.592, 1.088, 0.391], [10.441, 8.226, 9.387], [5.842, 2.74, 5.073], [11.139, 2.64, 7.231], [5.686, 0.75, 3.072], [1.204, 0.276, 0.043], [1.09, 8.83, 7.679], [1.741, 0.242, 4.575], [6.053, 5.713, 0.319], [9.742, 10.286, 4.267], [7.092, 11.191, 5.493], [10.762, 6.083, 0.897], [5.363, 3.114, 10.322], [9.293, 8.248, 1.644], [2.539, 2.666, 5.8], [5.556, 6.956, 8.736]], "Ta": [[0.28, 10.619, 3.729], [6.287, 3.043, 6.728], [9.421, 1.655, 7.8], [10.874, 4.757, 7.394], [1.962, 7.969, 5.969], [1.888, 2.435, 7.55], [8.723, 10.206, 5.88], [6.209, 1.265, 9.71], [11.004, 7.574, 2.059], [2.397, 5.953, 8.992]], "Ti": [[7.05, 6.804, 9.753], [8.689, 4.481, 10.031]]}}, "structure_relaxed_by_dft": {"cubic_cell_side_angstrom": 11.233, "positions_angstrom": {"Ge": [[5.638, 11.086, 4.566], [6.299, 8.079, 4.505], [5.058, 6.368, 7.189], [2.292, 10.135, 7.829], [5.796, 7.097, 1.437], [7.846, 9.933, 9.22], [7.038, 0.726, 1.986], [6.267, 3.925, 0.407], [9.999, 2.212, 2.135], [2.556, 5.89, 3.28], [10.953, 4.814, 3.902], [3.035, 1.421, 4.709], [3.953, 3.343, 2.21], [10.798, 6.977, 10.561], [2.806, 10.946, 10.836], [3.395, 2.882, 10.265], [0.267, 1.564, 10.558], [2.601, 8.027, 0.651], [10.61, 7.779, 7.73], [8.095, 9.239, 0.889]], "O": [[1.74, 0.52, 7.554], [8.484, 10.853, 7.88], [1.581, 4.471, 7.732], [8.383, 1.687, 2.494], [1.855, 7.083, 2.15], [0.521, 9.456, 2.364], [5.415, 4.681, 7.108], [10.5, 2.457, 0.46], [7.979, 3.711, 0.26], [0.482, 5.843, 9.487], [10.737, 6.546, 3.621], [7.456, 10.233, 2.135], [3.119, 9.721, 0.812], [10.585, 4.557, 5.581], [5.532, 7.033, 5.677], [6.557, 7.137, 3.0], [6.812, 8.103, 0.286], [8.167, 2.823, 6.891], [3.976, 5.008, 2.828], [11.066, 1.0, 2.788], [3.052, 10.018, 9.367], [9.99, 3.776, 2.921], [7.279, 5.063, 9.186], [7.783, 8.233, 8.868], [3.026, 3.293, 0.736], [4.141, 7.444, 1.45], [3.505, 2.614, 8.465], [6.225, 10.584, 9.483], [4.25, 0.423, 5.443], [9.803, 0.661, 6.231], [5.694, 3.275, 1.914], [3.337, 4.71, 9.839], [1.504, 2.569, 9.785], [7.919, 1.728, 9.302], [9.858, 8.909, 6.685], [7.777, 8.615, 5.201], [3.927, 1.069, 10.592], [2.786, 7.289, 10.267], [0.74, 8.152, 0.269], [0.935, 8.994, 4.896], [9.659, 6.202, 7.713], [0.647, 6.699, 6.845], [3.224, 9.323, 6.553], [8.691, 10.144, 10.76], [3.294, 6.646, 7.406], [5.234, 9.41, 4.139], [1.417, 4.576, 3.54], [3.222, 2.073, 3.118], [9.843, 3.767, 8.824], [2.798, 6.806, 4.73], [5.706, 1.631, 7.877], [10.509, 0.964, 9.264], [8.977, 6.341, 10.486], [6.582, 1.091, 0.375], [10.449, 8.271, 9.412], [5.77, 2.646, 5.097], [11.143, 2.648, 7.251], [5.685, 0.75, 3.063], [1.184, 0.246, 0.023], [1.097, 8.831, 7.712], [1.696, 0.31, 4.611], [6.099, 5.73, 0.308], [9.752, 10.269, 4.258], [7.106, 11.182, 5.494], [10.803, 6.127, 0.923], [5.375, 3.126, 10.316], [9.328, 8.283, 1.616], [2.563, 2.671, 5.832], [5.55, 6.965, 8.758]], "Ta": [[0.281, 10.64, 3.753], [6.271, 3.019, 6.731], [9.425, 1.628, 7.806], [10.896, 4.767, 7.423], [1.974, 7.97, 5.991], [1.88, 2.43, 7.573], [8.743, 10.202, 5.88], [6.194, 1.249, 9.719], [11.039, 7.63, 2.089], [2.381, 5.969, 9.006]], "Ti": [[7.052, 6.837, 9.779], [8.739, 4.565, 10.049]]}}, "run_times": ["melt and quench on the learned potential PET-MAD-S 1.6 (with VASP's single points, to correct its pressure), 6 runs (98 to 101 atoms): 7,853 to 17,191 s each on 4 vCPUs (AMD EPYC).", "r²SCAN+rVV10 relaxation in VASP, 6 runs (98 to 101 atoms): 694 to 2,454 s each on 16 vCPUs (AMD EPYC, Intel Xeon).", "r²SCAN response to a field in VASP, 4 runs (98 to 101 atoms): 1,497 to 4,153 s each on 16 vCPUs (AMD EPYC, Intel Xeon).", "r²SCAN+rVV10 force constants in VASP, 4 runs (98 to 101 atoms): 882 to 3,541 s each on 16 vCPUs (AMD EPYC, Intel Xeon).", "r²SCAN+rVV10 elastic constants in VASP, 6 runs (98 to 101 atoms): 1,553 to 3,045 s each on 16 vCPUs (AMD EPYC, Intel Xeon).", "HSE06 levels in VASP, 4 runs (98 to 101 atoms): 243 to 413 s each on 16 vCPUs (AMD EPYC, Intel Xeon).", "r²SCAN optical spectrum in VASP, 4 runs (98 to 101 atoms): 1,001 to 2,341 s each on 16 vCPUs (AMD EPYC, Intel Xeon).", "r²SCAN response to a field in VASP (again, by damped steps, as the Born charges had missed their sum rule) (101 atoms): 4,518 s on 16 vCPUs (Intel Xeon)."]}